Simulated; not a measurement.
{"formula": "Ca2Ir", "space_group": "C2/m", "property": "optical response and colour of a metal", "method": {"name": "r²SCAN", "program": "dft", "known_error": "In our tests on 21 metals, its reflectance near 633 nm missed the measured one by 4 percentage points in the median, but by 19 to 28 in copper, TiN and AuAl₂, and in an earlier test by 38 in VN."}, "notes": ["The spectrum is that of independent particles, without local fields or spin–orbit coupling. The free electrons' damping isn't calculated, but taken as 0.1 eV. The transitions between bands are smeared by 0.1 eV, and their lifetimes, which would smooth peaks and dips, are left out.", "A reflectance is a flat surface's at normal incidence, and the colour is that of its mirror reflection in daylight. They and ε are means over polarisations. The film is free-standing and has that mean ε, and the sunlight is AM1.5G. The sphere is far smaller than the wavelength, and a value for a range is a mean over photon energy.", "The lowest plasmon is taken as the first energy at which ε₁ rises through zero with an ε₂ under 2, or under 5 if that zero is sharp. The strongest peak of energy loss can lie far higher. Over 8 eV ε₁ often grazes zero, so the plasmon can be many eV wide, and another zero could have counted. Its energy hasn't been tested against measurement."], "structure": {"cell": {"a": 10.003, "b": 4.517, "c": 7.733, "beta": 117.42}, "sites": [["Ca", "4i", 0.095, 0, 0.3697], ["Ca", "4i", 0.3027, 0, 0.8926], ["Ir", "4i", 0.3918, 0, 0.3292]], "relaxed_in": "r²SCAN", "starting_structure": "a calculated one from the Alexandria database"}, "values": {"unscreened_plasma_energy_of_free_electrons_eV": 2.64, "least_unscreened_plasma_energy_over_polarisations_eV": 1.97, "polarisation_of_plasmon_and_onset": "in the direction in which the crystal conducts best", "lowest_plasmon_eV": 9.63, "interband_onset_eV": null, "reflectance_percent": {"450 nm": 43, "550 nm": 42, "633 nm": 46, "650 nm": 46}, "permittivity_at_633_nm": {"ε1": 1.2, "ε2": 13}, "interband_ε2": {"0.5 eV": 27, "0.75 eV": 33, "1 eV": 25, "1.25 eV": 16, "1.5 eV": 17, "2 eV": 13, "3 eV": 10, "5 eV": 5.5}, "colour_CIELAB": {"L*": 72, "a*": 3, "b*": 1, "C*": 3}, "sunlight_absorbed_by_an_opaque_piece_percent": 51, "daylight_through_a_10_nm_film_percent": 37, "width_of_hyperbolic_range_eV": 0.0, "absorption_of_a_small_sphere_in_water_um2_per_um3": {"400 to 700 nm": 20, "700 to 1350 nm": 6.8}, "mean_interband_ε2_from_800_to_2500_nm": 23}, "ground_state": {"method": "r²SCAN", "program": "dft", "energy_above_hull_meV_per_atom": 44, "magnetic_order": "none"}, "notes_on_the_results": {"notes": ["The free electrons' plasma energy is 2.64 eV (3.5 at 54° from a, 2.1 at 27° from c and 2.0 along b). The plasmon is given for light polarised in the direction in which the crystal conducts best. That polarisation's ε₁ first rises through zero at 0.65 eV, but with an ε₂ of 48 that is too damped to count as a plasmon. The lowest zero that is sharp, or has little loss, is the plasmon at 9.63 eV.", "Up to 8 eV, the mean ε₂ of the transitions between bands has a local peak of 37 at 0.8 eV. For light polarised in the direction in which the crystal conducts best, the ε₂ of the transitions between bands is already over 1 at 0.3 eV, the lowest energy that is looked at, so no onset is given. A clear window, in which it stays under 1 just above the plasmon, is looked for only where the plasmon lies under 5 eV.", "At 633 nm, by axis, ε is −1.1 + 14i nearly perpendicular to the ab plane, 0.78 + 14i at 7° from a and 4.1 + 13i along b. Depending on the polarisation, the reflectance runs from 41 to 50%, a contrast of 8 points by the unrounded values.", "The absorption of a small sphere of it in water has no strong, clear peak between 0.5 and 5 eV, but rises to 91 μm² per μm³ by 5 eV. The sphere's plasmon needs ε₁ near −3.5 and a small ε₂.", "From 0.38 eV to 3.72 eV, ε₁ is negative for one polarisation and positive for another, and that is the widest of several such stretches. But to count as hyperbolic it has to be larger in size than ε₂ in both, and no such range is 0.05 eV wide. Within that stretch it comes nearest at 1.25 eV, where ε is −13 + 20i at 42° from c and 8.6 + 13i along b."]}, "run_times": {"this_property": ["r²SCAN single point with independent-particle optics (6 atoms, 400 k-points, 200-point k-mesh for the optics, 112 bands, k·p interpolation between the k-points): 2.2 min on 4 vCPUs (Intel Xeon)."]}}